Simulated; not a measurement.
{"material": "Zn0.67Mg0.33O with La on 12.5% of the cation sites and compensating vacancies on 6.25% of the cation sites, stress-free", "wanted": "its permittivity, stiffness and piezoelectric constants", "series": ["Zn0.67Mg0.33O with 6 X on cation sites and 3 cation vacancies, in a cell of 48 formula units, stress-free: the element X changes", "Zn0.67Mg0.33O with 2n La on cation sites and n cation vacancies, in a cell of 48 formula units, stress-free: the number n changes"], "method": "Plane-wave PAW DFT in our DFT code, at 0 K, in a neutral periodic cell of 48 formula units, Zn23Mg16La6O48, with a smooth cutoff centred at 570 eV (510 in HSE06). Structures were searched with the learned potential PET-MAD, and relaxed on the forces of r²SCAN+rVV10. The cations are in one fixed quasi-random arrangement. Vacancies and guest anions are on the lowest sites that a search of the stress-free phase found. The cell's a and c are relaxed, and it keeps its hexagonal shape. Values in r²SCAN, PBEsol, LDA and HSE06 are each relaxed again in that functional, on its own lattice. Gaps are between the last filled and the first empty level on four k-points that include Γ, after a search for lower electronic states. Optical permittivities and Born charges are by perturbation theory, on k-points that our DFT code refines. The ions' harmonic response, the stiffness and the Berry phases are by finite differences on a shifted 2×2×2 k-mesh, and in HSE06 on those four points.", "definitions": "Permittivities are relative and at fixed strain, stiffnesses are at fixed field, and piezoelectric constants are the proper ones. All are those of one domain, with no part from moving walls, hopping defects or a change of phase. Axis 3 is c, from a cation to the anion that it bonds along c, and the tensors are averaged about it. d33f = e33/C33 and e31f = e31 − e33·C13/C33 are a clamped film's, kt² = e33²/(e33² + ε₀·ε33·C33), and the sound speed is the longitudinal one at open circuit. The effective polar frequency is that at which one vibration with all the Born charges' strength would give the ions' part of the permittivity. The shifts are means along axis 3, for a field or a strain along it, and linearity is tested only there. Coordinations are Hoppe's effective ones.", "known_errors": ["Mean errors of r²SCAN+rVV10 against measurements at room temperature, with marks that were set beforehand: undoped wurtzites' stiffness, 5% on 15 values (mark 10%); undoped wurtzites' piezoelectric constants, 17% on 6 values (mark 20%); undoped wurtzites' static permittivity, 8% on 5 values (mark 15%); d33 in wurtzite alloys other than AlScN, 57% on 4 values (mark 30%), which misses; their gain in d33, 37% on 6 changes with doping (mark 50%); wurtzites' optical permittivity, 12% on 11 values (mark 10%) and 37% on 5 changes with doping (mark 50%), which misses.", "For ZnO and its alloys alone, the sizes were off by these amounts: static permittivity +12 to +18% (2 values); constants e +9 to +43% (3 values); constants d +71 to +122% (2 values); stiffness −19 to +14% (5 values); optical permittivity +13 to +20% (7 values).", "Most alloys' measured values are films' or resonators', and laboratories differ by up to about half, so that error may not all be the method's. Strained films, GaN's piezoelectric constants and hosts other than AlN, GaN and ZnO weren't checked against measurements.", "Against denser k-meshes, in three alloys, the semilocal permittivities, stiffnesses and e33 moved by 0.2% at most, and the shears' e by under 2%.", "In 8 polar cells VASP, along our DFT code's patterns of shifts, differed on average by 12.6% in the ions' part of ε33, 1.2% in e33 and 0.3% in C33.", "In 12 nitride alloys, the standard deviation between two or three quasi-random arrangements was 0 to 8% in e33, 1 to 12% in d33f and 0 to 5% in ε33."], "phases": {"wurtzite": {"static_permittivity_33": {"r²SCAN+rVV10": 12.91, "r²SCAN": 12.54, "PBEsol": 12.91, "LDA": 12.87, "HSE06": 11.88}, "static_permittivity_11": {"r²SCAN+rVV10": 10.33, "r²SCAN": 10.17, "PBEsol": 10.66, "LDA": 10.53, "HSE06": 9.69}, "optical_permittivity_33": {"r²SCAN+rVV10": 3.74, "r²SCAN": 3.71, "PBEsol": 4.12, "LDA": 4.08, "HSE06": 3.43}, "optical_permittivity_11": {"r²SCAN+rVV10": 3.72, "r²SCAN": 3.68, "PBEsol": 4.07, "LDA": 4.03, "HSE06": 3.41}, "e33_C_per_m2": {"r²SCAN+rVV10": 1.46, "r²SCAN": 1.36, "PBEsol": 1.35, "LDA": 1.54, "HSE06": 1.18}, "e31_C_per_m2": {"r²SCAN+rVV10": -0.11, "r²SCAN": -0.21, "PBEsol": -0.28, "LDA": -0.1, "HSE06": -0.39}, "e15_C_per_m2": {"r²SCAN+rVV10": -0.34, "r²SCAN": -0.33, "PBEsol": -0.34, "LDA": -0.35, "HSE06": -0.34}, "d33_pm_per_V": {"r²SCAN+rVV10": 15.0, "r²SCAN": 14.1, "PBEsol": 15.3, "LDA": 15.5, "HSE06": 12.9}, "d31_pm_per_V": {"r²SCAN+rVV10": -5.5, "r²SCAN": -5.4, "PBEsol": -6.2, "LDA": -5.7, "HSE06": -5.7}, "d15_pm_per_V": {"r²SCAN+rVV10": -10.0, "r²SCAN": -9.3, "PBEsol": -10.2, "LDA": -10.7, "HSE06": -8.6}, "d33f_pm_per_V": {"r²SCAN+rVV10": 9.44, "r²SCAN": 8.76, "PBEsol": 9.2, "LDA": 9.78, "HSE06": 7.59}, "e31f_C_per_m2": {"r²SCAN+rVV10": -0.85, "r²SCAN": -0.87, "PBEsol": -0.95, "LDA": -0.88, "HSE06": -0.94}, "thickness_coupling_kt2_percent": {"r²SCAN+rVV10": 10.8, "r²SCAN": 9.7, "PBEsol": 9.8, "LDA": 11.7, "HSE06": 7.8}, "C33_GPa": {"r²SCAN+rVV10": 155, "r²SCAN": 155, "PBEsol": 147, "LDA": 158, "HSE06": 156}, "C11_GPa": {"r²SCAN+rVV10": 149, "r²SCAN": 149, "PBEsol": 144, "LDA": 149, "HSE06": 152}, "C12_GPa": {"r²SCAN+rVV10": 88, "r²SCAN": 86, "PBEsol": 84, "LDA": 88, "HSE06": 84}, "C13_GPa": {"r²SCAN+rVV10": 79, "r²SCAN": 76, "PBEsol": 73, "LDA": 80, "HSE06": 73}, "C44_GPa": {"r²SCAN+rVV10": 33, "r²SCAN": 36, "PBEsol": 34, "LDA": 33, "HSE06": 39}, "sound_speed_along_c_km_per_s": {"r²SCAN+rVV10": 5.94, "r²SCAN": 5.93, "PBEsol": 5.78, "LDA": 5.93, "HSE06": 5.92}, "gap_eV": {"r²SCAN+rVV10": 2.13, "r²SCAN": 2.16, "PBEsol": 1.59, "LDA": 1.69, "HSE06": 3.2}, "lattice_constants_A": {"r²SCAN+rVV10": [3.324, 5.135], "r²SCAN": [3.336, 5.156], "PBEsol": [3.333, 5.144], "LDA": [3.29, 5.082], "HSE06": [3.347, 5.165]}, "what_explains_them_in_r²SCAN+rVV10": {"c_over_a": 1.545, "mean_u": 0.4106, "least_and_most_buckling_of_a_column_A": [-0.05, 0.64], "volume_per_cation_site_A3": 24.57, "density_g_per_cm3": 4.919, "by_element": {"Zn": {"coordination": 4.0, "bond_A": 1.974, "bader_charge_e": 1.26, "born_charge_11_33_e": [2.0, 2.03], "shift_against_O_pm_per_MV_per_cm": 0.39, "shift_against_O_pm_per_percent_of_strain": 1.2}, "Mg": {"coordination": 4.2, "bond_A": 1.992, "bader_charge_e": 1.74, "born_charge_11_33_e": [1.92, 2.04], "shift_against_O_pm_per_MV_per_cm": 0.49, "shift_against_O_pm_per_percent_of_strain": 1.29}, "La": {"coordination": 4.6, "bond_A": 2.35, "bader_charge_e": 2.07, "born_charge_11_33_e": [3.89, 3.86], "shift_against_O_pm_per_MV_per_cm": 1.17, "shift_against_O_pm_per_percent_of_strain": 1.74}, "O": {"coordination": 3.6, "bond_A": 2.001, "bader_charge_e": -1.44, "born_charge_11_33_e": [-2.09, -2.14]}}, "largest_shear_stress_that_the_held_shape_leaves_GPa": 2.1, "vacancies'_and_guest_anions'_sites": [{"what": "cation vacancy", "bonded_sites": ["O", "O", "O", "O"], "nearest_dopant_A": 3.2, "nearest_vacancy_A": 3.3}, {"what": "cation vacancy", "bonded_sites": ["O", "O", "O", "O"], "nearest_dopant_A": 3.2, "nearest_vacancy_A": 3.2}, {"what": "cation vacancy", "bonded_sites": ["O", "O", "O", "O"], "nearest_dopant_A": 3.2, "nearest_vacancy_A": 3.2}], "effective_polar_frequency_11_33_per_cm": [338, 294], "ions'_part_of_the_permittivity_33": {"linear": 9.17, "between fields of ±1 MV/cm": 9.2}, "with_the_ions_clamped": {"e33_C_per_m2": -0.36, "C33_GPa": 260}, "ions'_part_of_e33_C_per_m2": {"linear": 1.82, "between strains of ±0.5%": 1.82}}}}, "changes": {"from": "ZnO with Mg on 33.3% of the cation sites, stress-free", "the wurtzite phase's static permittivity along c": {"r²SCAN+rVV10": 4.69, "r²SCAN": 4.22, "PBEsol": 3.89, "LDA": 4.38, "HSE06": 3.82, "methods_agree_on_the_sign": "yes"}, "the wurtzite phase's e33, in C/m²": {"r²SCAN+rVV10": 0.01, "r²SCAN": -0.03, "PBEsol": -0.03, "LDA": 0.09, "HSE06": -0.13, "methods_agree_on_the_sign": "no"}, "the wurtzite phase's d33 with its plane clamped, in pm/V": {"r²SCAN+rVV10": 2.09, "r²SCAN": 1.72, "PBEsol": 1.94, "LDA": 2.76, "HSE06": 0.94, "methods_agree_on_the_sign": "yes"}, "the wurtzite phase's thickness coupling kt², in %": {"r²SCAN+rVV10": -2.0, "r²SCAN": -2.0, "PBEsol": -1.4, "LDA": -0.2, "HSE06": -3.1, "methods_agree_on_the_sign": "yes"}, "the wurtzite phase's C33, in GPa": {"r²SCAN+rVV10": -42, "r²SCAN": -42, "PBEsol": -43, "LDA": -48, "HSE06": -42, "methods_agree_on_the_sign": "yes"}}, "r²SCAN+rVV10_structure_of_the_wurtzite_phase": {"cell_A": [[9.973, 0.0, 0.0], [0.0, 11.515, 0.0], [0.0, 0.0, 10.271]], "fractional_positions": {"Zn": "0.0021 0.9948 0.0094; 0.1648 0.2378 0.0264; 0.9738 0.1473 0.2385; 0.9775 0.9738 0.5066; 0.9999 0.1589 0.7633; 0.1639 0.9182 0.2606; 0.0238 0.6802 0.7897; 0.1672 0.9217 0.7600; 0.3355 0.1624 0.2564; 0.5221 0.4197 0.2667; 0.4838 0.2349 0.4961; 0.3562 0.5211 0.0440; 0.4953 0.7698 0.0000; 0.4950 0.9237 0.2529; 0.4724 0.7531 0.4904; 0.5041 0.9185 0.7509; 0.8348 0.2505 0.9917; 0.6550 0.1670 0.2475; 0.6526 0.9930 0.5052; 0.8091 0.2205 0.4957; 0.6617 0.1759 0.7509; 0.8151 0.9153 0.2627; 0.8341 0.9307 0.7695", "Mg": "0.1729 0.4162 0.2250; 0.0179 0.4959 0.9887; 0.1770 0.7539 0.0062; 0.1440 0.7448 0.5348; 0.3283 0.0054 0.0033; 0.4898 0.2540 0.0046; 0.3189 0.9856 0.5051; 0.3384 0.1556 0.7471; 0.5477 0.4370 0.6254; 0.3375 0.6852 0.2630; 0.3354 0.5130 0.4670; 0.3597 0.6787 0.7458; 0.6614 0.0123 0.0031; 0.8336 0.3996 0.2579; 0.8358 0.7657 0.9907; 0.6492 0.6674 0.2203", "La": "0.1267 0.2559 0.4738; 0.2698 0.4065 0.7985; 0.9925 0.6566 0.2801; 0.9078 0.4359 0.6586; 0.6733 0.5052 0.9363; 0.7501 0.7143 0.5795", "O": "0.9921 0.9835 0.2005; 0.1542 0.2366 0.2218; 0.9564 0.1259 0.4281; 0.1719 0.4346 0.4201; 0.0018 0.9981 0.6991; 0.1663 0.2413 0.7038; 0.0051 0.1624 0.9558; 0.1917 0.4108 0.0210; 0.9908 0.4796 0.1855; 0.1777 0.7578 0.1965; 0.9713 0.6608 0.5110; 0.1507 0.9047 0.4549; 0.0790 0.5170 0.7840; 0.1844 0.7571 0.7193; 0.0067 0.6703 0.9888; 0.1681 0.9191 0.9523; 0.3247 0.0029 0.1953; 0.4899 0.2531 0.1964; 0.3256 0.1478 0.4489; 0.4878 0.3984 0.4503; 0.3335 0.9965 0.6957; 0.4929 0.2620 0.6926; 0.3280 0.1705 0.9416; 0.4669 0.4136 0.9436; 0.3495 0.5158 0.2293; 0.4861 0.7660 0.1905; 0.3016 0.6805 0.4486; 0.4862 0.9193 0.4441; 0.3831 0.5252 0.6619; 0.5144 0.7645 0.6797; 0.3410 0.6655 0.9425; 0.4953 0.9324 0.9436; 0.6582 0.0040 0.1950; 0.8213 0.2405 0.1847; 0.6437 0.1534 0.4402; 0.8761 0.3708 0.4437; 0.6683 0.0069 0.7003; 0.8381 0.2336 0.6886; 0.6576 0.1787 0.9443; 0.8687 0.4021 0.9171; 0.6773 0.4903 0.1876; 0.8195 0.7577 0.1974; 0.6131 0.6596 0.4129; 0.8085 0.8992 0.4576; 0.7044 0.5143 0.6944; 0.8550 0.7608 0.7798; 0.6615 0.6873 0.9982; 0.8281 0.9375 0.9600"}}, "run_times": ["one phase's search with PET-MAD, and its r²SCAN+rVV10 relaxations in our DFT code, 2 runs (93 atoms): 863 to 4,202 s each on 8 vCPUs (Intel Xeon).", "r²SCAN+rVV10 relaxations and responses to fields and strains, for 1 phase, in our DFT code (93 atoms): 5,757 s on 16 vCPUs (Intel Xeon).", "the phases relaxed again in r²SCAN, in our DFT code, with steps from PET-MAD (93 atoms): 86 s on 8 vCPUs (Intel Xeon).", "r²SCAN relaxations and responses to fields and strains, for 1 phase, in our DFT code (93 atoms): 4,619 s on 16 vCPUs (Intel Xeon).", "the phases relaxed again in PBEsol, in our DFT code, with steps from PET-MAD (93 atoms): 138 s on 8 vCPUs (Intel Xeon).", "PBEsol relaxations and responses to fields and strains, for 1 phase, in our DFT code (93 atoms): 2,135 s on 16 vCPUs (AMD EPYC).", "the phases relaxed again in LDA, in our DFT code, with steps from PET-MAD (93 atoms): 44 s on 8 vCPUs (Intel Xeon).", "LDA relaxations and responses to fields and strains, for 1 phase, in our DFT code (93 atoms): 3,993 s on 16 vCPUs (Intel Xeon).", "HSE06 relaxations and responses to fields and strains, for 1 phase, in our DFT code (93 atoms): 9,481 s on 16 vCPUs (AMD EPYC)."]}